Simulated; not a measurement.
{"formula": "NaFeP2O7", "space_group": "P2_1/c", "property": "effective masses", "method": {"name": "r²SCAN+U without spin–orbit coupling or phonons, as the bare bands' conductivity masses, averaged over each edge's carriers at 300 K", "program": "The DFT code and BoltzTraP2 26.3.1"}, "notes": ["A carrier's mass is the harmonic mean over directions.", "The distance to the next band is the least at one k-point, among the states within 0.1 eV of the edge.", "The moments are held in their order, which a real crystal may have lost at 300 K. Another order, even of nearly the same energy, can halve or double a heavy mass.", "Values are capped at 50 mₑ. A heavier mass is only rough, and the interpolation's noise can make it far too light.", "These masses can depend strongly on the U, and with the same U two codes differed by a quarter in one of our tests. Real carriers in such a crystal may hop as small polarons, which are left out.", "Coordinates of k are in the reciprocal axes of the conventional cell.", "The remaining notes are on the crystal's structure and ground state.", "In our tests on oxides, the gap in r²SCAN with a U missed measured ones by 0.5 eV on average, and was about as often too wide as too narrow.", "r²SCAN+U can choose the wrong magnetic order, or give one to a crystal that really has none."], "caution": "Some of these results are doubtful; see the notes after them.", "values": {"electron_mass_mₑ": "over 50", "electron_masses_by_direction_mₑ": {"at 3° from [101]": 29, "at 14° from [10−1]": "over 50", "along b": "over 50"}, "electron_density_of_states_mass_mₑ": 35, "effective_density_of_conduction_states_at_300_K_per_cm3": 5.1e+21, "conduction_bottom_at": "zone-boundary point k = (0.5, 0, −0.5)", "distance_to_the_next_conduction_band_of_its_spin_eV": 0.0, "hole_mass_mₑ": 4.9, "hole_masses_by_direction_mₑ": {"along c": 2.1, "along b": 9.9, "normal to the bc plane": 38}, "hole_density_of_states_mass_mₑ": 8.5, "effective_density_of_valence_states_at_300_K_per_cm3": 6.2e+20, "valence_top_at": "near k = (0.23, 0.28, 0.03)", "distance_to_the_next_valence_band_of_its_spin_eV": 0.01}, "structure": {"cell": {"a": 7.348, "b": 7.889, "c": 9.612, "beta": 111.89}, "sites": [["Na", "4e", 0.2121, 0.0217, 0.2088], ["Fe", "4e", 0.2411, 0.0083, 0.7501], ["P", "4e", 0.173, 0.7124, 0.955], ["P", "4e", 0.4259, 0.2459, 0.0433], ["O", "4e", 0.0334, 0.5848, 0.8523], ["O", "4e", 0.1343, 0.6058, 0.3969], ["O", "4e", 0.1947, 0.7048, 0.118], ["O", "4e", 0.3118, 0.2176, 0.8774], ["O", "4e", 0.3179, 0.1338, 0.6065], ["O", "4e", 0.3763, 0.6541, 0.9402], ["O", "4e", 0.486, 0.0835, 0.1349]], "relaxed_in": "r²SCAN+U (U = 2.5 eV on Fe)", "starting_structure": "a measured one from the Crystallography Open Database"}, "ground_state": {"method": "r²SCAN+U", "program": "dft", "energy_above_hull_meV_per_atom": 0, "magnetic_order": "antiferromagnetic"}, "notes_on_the_results": {"notes": ["Electrons, whose edge lies at the zone-boundary point k = (0.5, 0, −0.5): 29.4 mₑ at 3° from [101], 260 at 14° from [10−1] and 1200 along b, with a harmonic mean of 78. Their density-of-states mass, with all bands and valleys, is 34.6 mₑ. At the edge's own wavevector, the next band of its spin lies 0.01 eV higher. Among the states within 0.1 eV of the edge, that vertical distance falls to zero.", "The valence band comes within 0.02 eV of its top at a point near k = (0.24, 0.28, 0.04) too."], "on_the_method": {"known_error": "We have no test on magnets or on bands as narrow as its electrons' and holes', whose masses depend strongly on the functional and the U, and whose real carriers often hop as small polarons."}}, "run_times": {"this_property": ["r²SCAN+U single point with band energies, 6 runs (44 atoms, 80 k-points, spin-polarised): from 45 s (bands at 1 k-point) to 3.1 min (bands at 320 k-points) on 16 vCPUs (AMD EPYC), summing to 13 min.", "BoltzTraP2, band interpolation and Boltzmann transport (44 atoms, 28 bands, 588 irreducible k-points): 17 s on 4 vCPUs (AMD EPYC).", "Together these used 3.5 vCPU-hours."]}}